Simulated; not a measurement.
{"formula": "LaAgSn2", "space_group": "P4/nmm", "property": "electric field gradients and quadrupole couplings", "method": {"name": "r²SCAN", "program": "dft", "known_error": "In our tests on 74 crystals, 83 quadrupole couplings of various elements lay typically 10% from the measured ones, and within 25% four times in five, though small ones can be far off."}, "notes": ["The gradients are for atoms at rest. Vzz is the tensor's principal value of largest size. A coupling is the size of eQVzz/h, for the isotope's tabulated quadrupole moment Q (Stone, IAEA, INDC(NDS)-0833, 2021). A site's number counts its element's sites in the structure's order.", "Spin–orbit coupling is left out, which can move the gradients at and beside Sn. In our tests it moved some heavy elements' by next to nothing, and Bi's in Bi₂Se₃ by over half."], "caution": "Some of these results are doubtful; see the notes after them.", "values": {"sites": {"La": {"Vzz_1e21_V_per_m2": 3.63, "asymmetry": 0.0, "Vzz_axis": "along c", "isotope": "139La", "quadrupole_coupling_size_MHz": 18.1, "highest_NQR_line_MHz": 3.87}, "Ag": {"Vzz_1e21_V_per_m2": -1.67, "asymmetry": 0.0}, "Sn1": {"Vzz_1e21_V_per_m2": -17.3, "asymmetry": 0.0}, "Sn2": {"Vzz_1e21_V_per_m2": 19.0, "asymmetry": 0.0}}}, "structure": {"origin_choice": 2, "cell": {"a": 4.572, "c": 10.172}, "sites": [["La", "2c", 0.25, 0.25, 0.2451], ["Ag", "2a", 0.75, 0.25, 0], ["Sn", "2b", 0.75, 0.25, 0.5], ["Sn", "2c", 0.25, 0.25, 0.8276]], "relaxed_in": "r²SCAN", "starting_structure": "a calculated one from the Alexandria database"}, "ground_state": {"method": "r²SCAN", "program": "dft", "energy_above_hull_meV_per_atom": 85, "magnetic_order": "none"}, "notes_on_the_results": {"notes": ["At Ag, Sn1 and Sn2, a coarser mesh of k-points may change the gradient by up to a quarter, or by 0.04 × 10²¹ V/m² where it is small."]}, "run_times": {"this_property": ["r²SCAN single point with electric field gradients (8 atoms, 1,960 k-points): 19 s on 16 vCPUs (Intel Xeon).", "r²SCAN single point with electric field gradients (8 atoms, 968 k-points): 70 s on 4 vCPUs (Intel Xeon).", "Together these used 9.7 vCPU-minutes."]}}